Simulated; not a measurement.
{"formula": "Mn3Ta2O8", "space_group": "I4_1/a", "property": "relaxed structure and ground state", "method": {"name": "AM05", "program": "VASP 6.6.1", "in_general": "The crystal is relaxed with density functional theory in VASP, a plane-wave PAW code, using AM05, a GGA functional, with spin. DFT starts from a learned potential's guess (PET-MAD or PET-OMat) where that lies near the starting structure, and from the starting structure too where the guess goes far. A few collinear magnetic orders are tried wherever a moment survives, and the relaxation keeps the starting symmetry unless such an order lowers it. All this is at 0 K, for perfectly ordered crystals, without zero-point energy, spin–orbit coupling, a Hubbard U or long-range dispersion forces. VASP gives the energies, forces and stresses, and our own optimiser moves the atoms and the cell, with the stress corrected for the finite cutoff."}, "structure": {"origin_choice": 2, "cell": {"a": 11.196, "c": 9.762}, "sites": [["Mn", "4a", 0, 0.25, 0.125], ["Mn", "4b", 0, 0.25, 0.625], ["Mn", "16f", 0.1084, 0.0407, 0.4114], ["Ta", "16f", 0.0731, 0.0528, 0.8689], ["O", "16f", 0.0373, 0.3961, 0.0233], ["O", "16f", 0.0497, 0.3756, 0.4731], ["O", "16f", 0.0716, 0.4497, 0.7561], ["O", "16f", 0.1692, 0.4588, 0.253]], "relaxed_in": "AM05", "starting_structure": "a measured one from the Crystallography Open Database", "before_relaxation": {"space_group": "I4_1/a", "origin_choice": 2, "cell": {"a": 11.213, "c": 9.772}, "sites": [["Mn", "4a", 0, 0.25, 0.125], ["Mn", "4b", 0, 0.25, 0.625], ["Mn", "16f", 0.1206, 0.0479, 0.4031], ["Ta", "16f", 0.0776, 0.0562, 0.8703], ["O", "16f", 0.0371, 0.3971, 0.0187], ["O", "16f", 0.0491, 0.379, 0.4598], ["O", "16f", 0.0589, 0.4478, 0.7507], ["O", "16f", 0.1828, 0.4632, 0.2421]]}}, "values": {"volume_Å3_per_atom": 11.77, "density_g_per_cm3": 7.11, "band_gap_eV": 1.54, "least_direct_gap_eV": 1.54, "magnetic_order": "antiferromagnetic", "net_spin_moment_μB_per_formula_unit": 0.0, "largest_atomic_spin_moment_μB": 4.03}, "measured": ["Measured at 100 K: a = 11.213 Å and c = 9.772 Å (Rickert et al., Inorganic Chemistry, 2015; COD 4343261). The relaxed volume is 0.4% smaller. In the measured cell, the relaxed fractional coordinates put every atom within 0.20 Å of its measured place."], "notes_on_the_results": {"notes": ["Relaxed Mn₃Ta₂O₈: space group I4_1/a, 52 atoms in the primitive cell, 11.77 Å³ per atom, 7.11 g/cm³", "Neighbours: Mn1 has 4 O at 1.96 Å [MnO₄ tetrahedron, angles 105 to 119°]. Mn2 has 8 O (4 at 2.12 and 4 at 2.70 Å). Mn3 has 6 O (4 at 1.97 to 2.26 and 2 at 2.60 to 2.67 Å) [1 more O at 2.96 Å]. Ta has 6 O at 1.92 to 2.08 Å [TaO₆ octahedron, angles 75 to 106°]. O1 has 2 Mn at 1.96 and 2.67 Å and 2 Ta at 2.03 and 2.08 Å. O2 has 1 Ta at 1.97 Å and 3 Mn (1 at 2.09, 1 at 2.12 and 1 at 2.26 Å). O3 has 1 Ta at 1.96 Å and 3 Mn (1 at 1.97, 1 at 2.02 and 1 at 2.70 Å). O4 has 2 Ta at 1.92 and 1.99 Å (154° apart) and 1 Mn at 2.60 Å. The shortest Mn–Mn distance is 3.12 Å, Ta–Ta 3.26 Å and Mn–Ta 3.32 Å.", "Elemental O couldn't be calculated in AM05, so there is no formation energy.", "Magnetism: antiferromagnetic, with no net moment. Spins are opposed in all of the Mn3–Mn3 pairs at 3.12 Å and in all of the Mn2–Mn3 pairs at 3.36 Å. The moments within atomic spheres, whose radii are about 0.4 of each atom's shortest bond and so grow with it, are Mn1 ±3.67, Mn2 ±4.03, Mn3 ±3.80, O1 ±0.05 μB. A doubled cell would be over our limit of 80 atoms, so spins that are one cell apart were parallel in every start.", "This is the lowest state found from eight collinear starts. On the structure relaxed from parallel spins, rougher runs with fewer k-points give the states these energies in meV per Mn, by the share of pairs that are opposed: this order (all of Mn3–Mn3 at 3.21 Å, all of Mn2–Mn3 at 3.40 Å and none of Mn1–Mn3 at 3.84 Å), −71; all of Mn3–Mn3 at 3.21 Å, all of Mn2–Mn3 at 3.40 Å and all of Mn1–Mn3 at 3.84 Å, −68; all of Mn3–Mn3 at 3.21 Å, none of Mn2–Mn3 at 3.40 Å and none of Mn1–Mn3 at 3.84 Å, −61; parallel, 0. With each relaxed and with the full k-points, this state lies 76 meV per Mn below parallel spins. The list leaves out further states, from −59 up.", "Band gap (AM05): 1.54 eV, direct, at Γ. The valence bands are as high at a point near k = (0.08, 0.42, 0), to within 0.01 eV. Here k is in the reciprocal axes of the conventional cell."]}, "run_times": {"this_calculation": ["The learned potential PET-OMat, first guess at the structure, which DFT may not use (52 atoms): 11 s on 4 vCPUs (Intel Xeon).", "VASP, AM05 single point, 11 runs (52 atoms, spin-polarised): from 7.6 min (3×3×3 k-mesh, light settings) to 22 min (32 k-points) on 32 vCPUs, summing to 2.2 h.", "The learned potential PET-OMat, finite-difference Hessian to precondition DFT's relaxation, 3 runs (52 atoms): 16 to 23 s each on 4 vCPUs (AMD EPYC), summing to 57 s.", "VASP, AM05 relaxation, 3 runs (52 atoms, spin-polarised): from 31 min (2×2×2 k-mesh, 5 steps) to 85 min (2×2×2 k-mesh, 6 steps) on 32 vCPUs (AMD EPYC), summing to 2.5 h.", "VASP, AM05 single point with band energies (52 atoms, 32 k-points, bands at 59 k-points, spin-polarised): 3.9 h on 32 vCPUs (AMD EPYC).", "Together these used 275 vCPU-hours."]}}